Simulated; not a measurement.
{"formula": "ZnF2", "space_group": "P4_2/mnm", "property": "relaxed structure and ground state", "method": {"name": "r²SCAN-L", "program": "VASP 6.6.1", "in_general": "The crystal is relaxed with density functional theory in VASP, a plane-wave PAW code, using r²SCAN-L, a meta-GGA functional that takes the density's Laplacian in place of the orbitals' kinetic energy, with spin. DFT starts from a learned potential's guess (PET-MAD or PET-OMat) where that lies near the starting structure, and from the starting structure too where the guess goes far. A few collinear magnetic orders are tried wherever a moment survives, and the relaxation keeps the starting symmetry unless such an order lowers it. All this is at 0 K, for perfectly ordered crystals, without zero-point energy, spin–orbit coupling, a Hubbard U or long-range dispersion forces. VASP gives the energies, forces and stresses, and our own optimiser moves the atoms and the cell, with the stress corrected for the finite cutoff. With moments it converges badly in VASP at these settings. In our tests on 16 small magnets a tenth of its runs failed, and only four crystals had a result after four or more hours on 16 CPUs. Four elements that it doesn't take here converged in it to energies that seem too low by over 0.1 eV per atom, and a compound could do the same.", "caveats": ["In our tests this functional took one or more elements, which it isn't run on, to energies that seem too low by over 0.1 eV per atom. A compound could do the same."]}, "values": {"volume_Å3_per_atom": 11.7, "density_g_per_cm3": 4.89, "formation_energy_eV_per_atom": -2.437, "band_gap_eV": 3.85, "least_direct_gap_eV": 3.85, "magnetic_order": "none"}, "structure": {"cell": {"a": 4.724, "c": 3.146}, "sites": [["Zn", "2a", 0, 0, 0], ["F", "4f", 0.3036, 0.3036, 0]], "relaxed_in": "r²SCAN-L", "starting_structure": "a measured one from the Crystallography Open Database", "before_relaxation": {"space_group": "P4_2/mnm", "cell": {"a": 4.704, "c": 3.134}, "sites": [["Zn", "2a", 0, 0, 0], ["F", "4f", 0.3035, 0.3035, 0]]}}, "measured": ["Measured at 293 K: a = 4.704 Å and c = 3.134 Å (O'Toole and Streltsov, Acta Crystallographica B, 2001; COD 2103615). The relaxed volume is 1.2% larger. In the measured cell, the relaxed fractional coordinates put every atom within 0.01 Å of its measured place."], "notes_on_the_results": {"notes": ["Relaxed ZnF₂: space group P4_2/mnm, 6 atoms in the primitive cell, 11.70 Å³ per atom, 4.89 g/cm³", "Neighbours: Zn has 6 F (2 at 2.03 and 4 at 2.05 Å) [ZnF₆ octahedron, angles 80 to 100°]. F has 3 Zn (1 at 2.03 and 2 at 2.05 Å). The shortest Zn–Zn distance is 3.15 Å.", "Formation energy: −2.437 eV per atom, from hcp Zn (space group P6_3/mmc) and F₂ molecules.", "Magnetism: no moments survive from a start with parallel spins.", "Band gap (r²SCAN-L): 3.85 eV, direct, at Γ."]}, "run_times": {"this_calculation": ["VASP, r²SCAN-L single point, 2 runs (6 atoms): 57 s (72 k-points, spin-polarised, light settings) and 83 s (300 k-points) on 4 vCPUs.", "The learned potential PET-OMat, finite-difference Hessian to precondition DFT's relaxation (6 atoms): 12 s on 4 vCPUs (AMD EPYC).", "VASP, r²SCAN-L relaxation (6 atoms, 72 k-points, 3 steps): 82 s on 4 vCPUs (Intel Xeon).", "VASP, r²SCAN-L single point with band energies (6 atoms, 175 k-points, bands at 110 k-points): 2.4 min on 4 vCPUs (AMD EPYC).", "Together these used 25 vCPU-minutes."]}}